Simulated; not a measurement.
{"formula": "CsRbB2Br8", "space_group": "P-3", "property": "band gap", "method": {"name": "HSE06, without phonons or spin–orbit coupling, but for the values that name the coupling", "program": "dft"}, "notes": ["The change that spin–orbit coupling makes to the gap is from HSE06 made self-consistent with it."], "structure": {"cell": {"a": 6.61, "c": 10.296}, "sites": [["Cs", "1a", 0, 0, 0], ["Rb", "1b", 0, 0, 0.5], ["B", "2d", "1/3", "2/3", 0.2233], ["Br", "2d", "1/3", "2/3", 0.0275], ["Br", "6g", 0.02, 0.408, 0.2877]], "relaxed_in": "r²SCAN+rVV10", "starting_structure": "a calculated one from the Alexandria database"}, "values": {"band_gap_eV": 5.97, "gap_type": "indirect", "valence_top_at": "A", "conduction_bottom_at": "Γ", "least_direct_gap_eV": 6.01, "least_direct_gap_at": "Γ", "band_gap_with_spin_orbit_eV": 5.85, "gap_type_with_spin_orbit": "indirect, but nearly direct", "least_direct_gap_with_spin_orbit_eV": 5.87}, "ground_state": {"method": "r²SCAN+rVV10", "program": "dft", "energy_above_hull_meV_per_atom": 14, "band_gap_eV": 5.26, "magnetic_order": "none"}, "notes_on_the_results": {"on_the_method": {"known_error": "In our tests on ten ionic halides to which it gave 4 to 6 eV, HSE06 was 1.1 to 2.6 eV narrower than the measured band gap."}}, "run_times": {"this_property": ["HSE06 single point with band energies, 2 runs (12 atoms, bands at 5 k-points): 16 s (18 k-points) and 16 s (12 k-points) on 16 vCPUs (Intel Xeon).", "r²SCAN+SOC single point with band energies (12 atoms, 18 k-points, with a search for the band edges over many further k-points): 7 s on 16 vCPUs (Intel Xeon).", "HSE06+SOC single point with band energies (12 atoms, 12 k-points, bands at 1 k-point): 56 s on 16 vCPUs (Intel Xeon).", "r²SCAN single point, 2 runs (12 atoms): 8 s (24 k-points) and 14 s (150 k-points) on 4 vCPUs (Intel Xeon).", "r²SCAN single point with band energies (12 atoms, 24 k-points, bands at 50 k-points): 8 s on 16 vCPUs (Intel Xeon).", "r²SCAN single point with band energies (12 atoms, 24 k-points, bands at 8 k-points): 11 s on 4 vCPUs (Intel Xeon).", "Together these used 30 vCPU-minutes."]}}